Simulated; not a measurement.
{"formula": "La2Mg16Zn", "space_group": "R3m", "property": "plasma frequency and Fermi velocity", "method": {"name": "r²SCAN", "program": "The DFT code and BoltzTraP2 26.3.1", "known_error": "In our tests on 28 metals, its plasma frequencies missed the measured ones by 13% in the median and were mostly too high, most of all in the magnets Fe and FeSn, at 1.7 and 2.6 times the measured."}, "notes": ["BoltzTraP2 interpolated the bands from 1008 irreducible k-points. The sums over the Fermi surface are at 300 K, without spin–orbit coupling. The plasma frequency is Drude's, unscreened. All electrons are taken to have one mean free path λ, which isn't calculated. Correlations that make electrons heavier are left out."], "structure": {"cell": {"a": 10.252, "c": 15.163}, "sites": [["La", "3a", 0, 0, 0], ["La", "3a", 0, 0, 0.3422], ["Mg", "3a", 0, 0, 0.586], ["Mg", "9b", 0.165, 0.835, 0.1584], ["Mg", "9b", 0.17, 0.83, 0.5051], ["Mg", "9b", 0.1687, 0.8313, 0.8516], ["Mg", "18c", 0.0002, 0.2984, 0.672], ["Zn", "3a", 0, 0, 0.7791]], "relaxed_in": "r²SCAN", "starting_structure": "a calculated one from the Alexandria database"}, "values": {"plasma_frequency_eV": 2.87, "rms_fermi_velocity_1e5_m_per_s": 4.46, "resistivity_times_mean_free_path_1e-16_ohm_m2": 28.6, "lowest_plasma_frequency_eV": 2.77, "highest_plasma_frequency_eV": 3.05, "resistivity_times_mean_free_path_along_best_axis_1e-16_ohm_m2": 25.4, "resistivity_times_mean_free_path_along_worst_axis_1e-16_ohm_m2": 30.5}, "ground_state": {"method": "r²SCAN", "program": "dft", "energy_above_hull_meV_per_atom": 24, "magnetic_order": "none"}, "notes_on_the_results": {"notes": ["The plasma frequency is 2.77 eV in the ab plane and 3.05 along c, with a root mean square of 2.87. On their own k-mesh, these sums have 0.38 states per eV and atom at the Fermi level.", "The resistivity times λ is 30.5 × 10⁻¹⁶ Ω m² in the ab plane and 25.4 along c, with a harmonic mean of 28.6."]}, "run_times": {"this_property": ["r²SCAN single point with band energies, 9 runs (19 atoms, 108 k-points): from 11 s (bands at 26 k-points) to 3.5 min (bands at 396 k-points) on 16 vCPUs, summing to 12 min.", "BoltzTraP2, band interpolation and Boltzmann transport, 5 runs (19 atoms): from 3 s (7 bands, 26 irreducible k-points) to 8 s (7 bands, 1,008 irreducible k-points) on 4 vCPUs (AMD EPYC), summing to 21 s.", "Together these used 3.1 vCPU-hours."]}}